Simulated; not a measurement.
{"formula": "Pd2Bi2Te", "space_group": "Cmc2_1", "property": "Bader charges", "method": {"name": "r²SCAN, with Bader's analysis of the density", "program": "our DFT code", "known_error": "In our tests on over 100 crystals, our DFT code's and VASP's mean charges of an element differed by 0.01 e in the median, and by about 0.3 e at most, in perchlorates, where our DFT code's match a calculation with all the electrons."}, "notes": ["Sites are numbered by element in the order of the structure's list, and are given only where an element's atoms differ by 0.05 e or more.", "A Bader charge is not an oxidation state: in a salt it's usually smaller, and in an alloy it also counts how the atoms share the space.", "Our own script averages the atoms' charges, and gives any maximum of the density on a bond between two like atoms of a non-metal or metalloid to those atoms.", "Electrons between the atoms, as in an electride, count as an atom's unless the density has a maximum there.", "The values leave out spin–orbit coupling."], "structure": {"cell": {"a": 4.283, "b": 20.166, "c": 5.521}, "sites": [["Pd", "4a", 0, 0.1284, 0], ["Pd", "4a", 0, 0.3264, 0.1899], ["Bi", "4a", 0, 0.2716, 0.7041], ["Bi", "4a", 0, 0.4589, 0.4839], ["Te", "4a", 0, 0.107, 0.4916]], "relaxed_in": "r²SCAN", "starting_structure": "a calculated one from the Alexandria database"}, "values": {"mean_charges_e": {"Pd": -0.37, "Bi": 0.43, "Te": -0.13}, "charges_of_unlike_sites_e": {"Bi1": 0.49, "Bi2": 0.37}, "mean_basin_volumes_Å3": {"Pd": 19.0, "Bi": 26.3, "Te": 28.6}}, "ground_state": {"method": "r²SCAN", "program": "our DFT code", "energy_above_hull_meV_per_atom": 88, "magnetic_order": "none"}, "run_times": {"this_property": ["Our DFT code, r²SCAN single point with Bader charges (10 atoms, 400 k-points): 67 s on 4 vCPUs (Intel Xeon)."]}}